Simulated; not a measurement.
{"formula": "Ti4Ni3", "space_group": "R-3", "property": "Bader charges", "method": {"name": "r²SCAN, with Bader's analysis of the density", "program": "our DFT code", "known_error": "In our tests on over 100 crystals, our DFT code's and VASP's mean charges of an element differed by 0.01 e in the median, and by about 0.3 e at most, in perchlorates, where our DFT code's match a calculation with all the electrons."}, "notes": ["Sites are numbered by element in the order of the structure's list, and are given only where an element's atoms differ by 0.05 e or more.", "A Bader charge is not an oxidation state: in a salt it's usually smaller, and in an alloy it also counts how the atoms share the space.", "Our own script averages the atoms' charges, and gives any maximum of the density on a bond between two like atoms of a non-metal or metalloid to those atoms.", "Electrons between the atoms, as in an electride, count as an atom's unless the density has a maximum there.", "The remaining notes are on the crystal's structure and ground state.", "r²SCAN can give a metal moments that are too large, or that the real one lacks, and can choose the wrong order."], "structure": {"cell": {"a": 11.403, "c": 5.152}, "sites": [["Ti", "3a", 0, 0, 0], ["Ti", "3b", 0, 0, 0.5], ["Ti", "18f", 0.0457, 0.2345, 0.2129], ["Ni", "18f", 0.0483, 0.2531, 0.7224]], "relaxed_in": "r²SCAN", "starting_structure": "a calculated one from the Alexandria database"}, "values": {"mean_charges_e": {"Ti": 1.05, "Ni": -1.4}, "charges_of_unlike_sites_e": {"Ti1": 0.37, "Ti2": 0.74, "Ti3": 1.22}, "mean_basin_volumes_Å3": {"Ti": 11.2, "Ni": 17.3}}, "ground_state": {"method": "r²SCAN", "program": "our DFT code", "energy_above_hull_meV_per_atom": 82, "magnetic_order": "antiferromagnetic"}, "run_times": {"this_property": ["Our DFT code, r²SCAN single point with Bader charges (28 atoms, 320 k-points, spin-polarised): 20 min on 16 vCPUs (Intel Xeon)."]}}